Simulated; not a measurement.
{"material": "amorphous In₅₆Zn₂₈Al₁₆ oxide", "nominal_atomic_percent": {"Al": 6.78, "In": 23.73, "O": 57.63, "Zn": 11.86}, "how_its_cells_were_made": "The learned potential PET-MAD-S 1.6 cooled 6 melts of about 98 atoms (starting temperature 3200 to 3500 K) at 71 to 220 K/ps, with its pressure corrected to DFT's, to 45% of their starting temperature, and then to 300 K in a few ps. VASP, in r²SCAN+rVV10 without spin, then relaxed each glass's atoms and volume at 0 K. Springs kept the hot anions from pairing. So fast a quench leaves more disorder than a real glass has, and the composition may really crystallise or unmix.", "cell": "Number 6 of 6. One cell's values scatter about the glass's.", "atoms_in_the_cell": {"Al": 7, "In": 23, "O": 56, "Zn": 11}, "structure": {"method": "A learned potential's quench, last relaxed in r²SCAN+rVV10 by our DFT code.", "cubic_cell_side_angstrom": 10.777, "positions_angstrom": {"Al": [[8.45, 10.74, 5.7], [2.98, 0.85, 5.58], [0.35, 2.51, 0.53], [6.02, 0.79, 9.74], [7.97, 9.13, 10.4], [4.85, 5.85, 7.11], [4.02, 3.04, 0.52]], "In": [[7.15, 5.9, 4.48], [1.43, 5.84, 1.12], [0.48, 8.86, 5.44], [8.54, 0.73, 2.29], [4.28, 3.45, 5.06], [9.62, 4.39, 2.72], [2.34, 3.29, 2.83], [7.44, 5.88, 8.28], [1.74, 6.6, 7.8], [2.52, 10.18, 8.04], [2.97, 0.25, 0.38], [9.68, 7.68, 2.24], [10.61, 10.45, 10.54], [5.25, 8.13, 9.8], [0.23, 1.76, 4.86], [6.87, 5.89, 0.72], [6.63, 9.04, 3.68], [4.24, 6.36, 2.58], [1.96, 9.21, 2.83], [8.88, 2.24, 8.34], [9.99, 5.56, 9.96], [10.08, 4.87, 6.59], [1.43, 2.77, 8.38]], "O": [[8.72, 5.93, 1.61], [5.58, 4.03, 0.22], [0.35, 5.96, 2.95], [6.89, 9.97, 5.52], [6.4, 9.89, 10.09], [2.49, 6.47, 9.77], [10.21, 1.15, 1.15], [0.04, 7.2, 0.21], [2.4, 2.42, 4.75], [7.41, 7.5, 10.01], [3.56, 9.32, 9.7], [2.62, 7.45, 1.81], [9.19, 9.73, 9.27], [8.06, 4.76, 10.01], [9.17, 0.8, 4.3], [4.66, 1.29, 5.01], [4.71, 1.39, 0.0], [0.58, 6.39, 5.99], [6.3, 3.73, 4.68], [8.05, 1.39, 6.66], [7.58, 1.6, 9.89], [10.52, 2.4, 9.6], [6.43, 6.23, 6.41], [6.14, 5.43, 2.69], [0.64, 4.82, 8.39], [3.55, 6.92, 6.81], [3.76, 10.04, 6.35], [10.7, 2.74, 6.71], [1.39, 9.63, 0.8], [4.44, 2.67, 2.4], [8.89, 4.59, 4.75], [3.47, 10.53, 2.38], [5.45, 1.08, 8.12], [8.26, 4.05, 7.41], [8.1, 7.63, 3.76], [4.39, 4.17, 6.99], [3.2, 5.02, 3.99], [5.06, 6.91, 0.66], [2.11, 2.21, 0.93], [10.73, 9.04, 3.38], [5.08, 7.72, 4.03], [5.34, 6.19, 8.79], [3.28, 3.43, 9.56], [2.75, 1.53, 7.27], [1.42, 0.04, 5.17], [0.04, 4.23, 0.71], [9.56, 9.56, 6.35], [1.08, 8.64, 7.68], [0.28, 2.94, 3.13], [3.16, 4.66, 1.26], [7.99, 2.88, 2.04], [2.22, 8.07, 4.57], [1.54, 0.52, 9.49], [6.6, 0.04, 2.63], [9.39, 6.6, 8.07], [8.76, 9.45, 1.17]], "Zn": [[9.8, 8.49, 7.94], [4.89, 0.85, 3.04], [5.62, 0.25, 6.43], [6.22, 3.45, 2.7], [7.36, 3.16, 0.16], [2.17, 8.13, 10.66], [3.91, 8.3, 5.47], [7.73, 3.08, 5.71], [1.65, 6.17, 4.4], [4.05, 5.32, 10.1], [4.33, 2.6, 8.16]]}}, "density": {"method": "The volume that VASP's r²SCAN+rVV10 gave after the learned potential's quench.", "known_error": "It was 4% from the measured density (root mean square) in 45 oxide glasses and dense films.", "g_per_cm3": 5.9}, "thermal_conductivity": {"method": "Calculated by the harmonic theory of Allen and Feldman, in r²SCAN+rVV10 without spin, by our plane-wave PAW DFT code. That relaxed the cell's atoms again at its volume, to 0.003 eV/Å, and found its force constants by perturbation theory, at 500 eV and Γ. They were interpolated to 4×4×4 wavevectors, with the long-ranged forces of the Born charges. A mode's diffusivity sums its couplings to the others by the heat flux, and we gave that sum's delta function a Gaussian's standard deviation of 1.1 meV, which is four spacings of the lower half of the modes. The modes have Bose–Einstein statistics, and the structure is frozen at every temperature. Anharmonicity, the long free paths of sound waves, any electrons' heat and a film's interfaces are left out.", "known_error": "It usually reads low, and it failed its check on films. For about 55 bulk oxide glasses at room temperature, it gave a median 0.8 of the measured value, and 0.65 to 1.1 for eight in ten. About a quarter of those were measured as diffusivities, which we multiplied by our own heat capacities. For 19 oxide and nitride films the median was 0.8 too, but that range was 0.5 to 1.6, and it predicted the changes between one laboratory's films no better than assuming none. In–Zn and In–Ga–Zn oxides read 0.45 to 0.75, and no oxide of Hf or Zr could be checked. Other temperatures are nearly unchecked, and the cold values can be much lower still, as Si₃N₄'s was at 100 K.", "at_300_k_w_per_m_k": 0.728, "along_x_y_and_z_at_300_k_w_per_m_k": [0.762, 0.689, 0.733], "by_temperature_w_per_m_k": {"100 K": 0.416, "150 K": 0.542, "200 K": 0.628, "250 K": 0.687, "300 K": 0.728, "400 K": 0.777, "500 K": 0.804, "600 K": 0.82}}, "dielectric_response": {"method": "Perturbation theory in r²SCAN+rVV10 by our DFT code, on a shifted 2×2×2 mesh, with the ions' part from the harmonic modes at Γ. One soft mode can dominate that part in a cell.", "known_error": "These weren't themselves checked against measurements. In 356 oxide cells both constants were a median 2% above those of a method in VASP, whose static constant erred by about 25% against measured oxides. That one was 1.6 to 1.8 times too high for five of nine films with much La or Zr, and only 0.4 to 0.6 of the four highest measured constants, those of Nb₂O₅, SrTa₂O₆, LaLuO₃ and a bismuth borate.", "electronic_dielectric_constant": 4.03, "static_dielectric_constant": 13.8, "mean_born_charges_e": {"Al": 2.79, "In": 3.17, "O": -2.06, "Zn": 2.1}}, "notes_on_the_results": {"remarks": ["1 of the 6 melts showed Bragg peaks at first, and ended amorphous only when cooled again, faster."]}, "run_times": ["r²SCAN+rVV10 relaxation, perturbation theory with a field and Allen–Feldman sums in our DFT code (97 atoms): 554 s on 16 vCPUs (AMD EPYC)."]}